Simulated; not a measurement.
{"formula": "Mn23C6", "space_group": "Fm-3m", "property": "dilute substitutional solute", "of": {"solute": "V", "on_the_site_of": "Mn"}, "method": {"name": "r²SCAN supercell, relaxed in a fixed cell and corrected for its strain", "program": "dft", "known_error": "In pure non-magnetic metals, plain r²SCAN missed 22 measured heats of solution by 0.13 eV on average and up to 0.5, 32 changes of volume by 0.6 Å³ and up to 3.8, with transition metals' the worst, and 18 bindings with a vacancy by 0.07 eV and up to 0.2, and all three heats at saturation were 0.3 to 0.7 eV too high; no compound was checked; no magnet was checked in this functional."}, "notes": ["An element's sites are numbered in the order in which the structure lists them.", "The remaining notes are on the crystal's structure and ground state.", "A non-collinear magnetic order, of which none was calculated, may be lower.", "r²SCAN can give a metal moments that are too large, or that the real one lacks, and can choose the wrong order.", "r²SCAN's large moments on Mn made several metals' volumes over 5% too large in our tests."], "caution": "The crystal's structure or ground state is in some doubt; see the notes after the results.", "structure": {"cell": {"a": 10.651}, "sites": [["Mn", "4a", 0, 0, 0], ["Mn", "8c", 0.25, 0.25, 0.25], ["Mn", "32f", 0.384, 0.384, 0.384], ["Mn", "48h", 0, 0.1687, 0.1687], ["C", "24e", 0.2832, 0, 0]], "relaxed_in": "r²SCAN", "starting_structure": "a measured one from the Crystallography Open Database"}, "values": {"replaces": "Mn", "site": ["Mn", "48h", 0, 0.1687, 0.1687], "heat_of_solution_from_its_element_eV": -0.63, "chemical_potential_of_the_replaced_atom_for_that_heat_from_its_element_eV": -0.07, "heat_of_solution_at_saturation_eV": 0.51, "change_of_volume_Å3_per_solute_atom": 0.1, "solute_moment_μB": -1.1}, "ground_state": {"method": "r²SCAN", "program": "dft", "energy_above_hull_meV_per_atom": 94, "magnetic_order": "ferrimagnetic", "kind_of_order_is_decided_in_this_method": false}, "notes_on_the_results": {"notes": ["One atom of V took the place of one of Mn in a ferrimagnetic supercell of 116 atoms that repeats every 10.6 Å, and the atoms were relaxed in the fixed cell. Each of six unlike sites was calculated.", "Its heat of solution on Mn4 is −0.63 eV, counted from bcc V (space group Im-3m), so dissolving it gives off heat. By these energies the host lies above a mixture of other phases, and so can't grow in equilibrium. The conditions that those would set stand in for its growth, with a chemical potential, counted from the element at 0 K, of −0.07 eV for Mn. The heat would be −0.58 eV on Mn2, −0.51 eV on Mn4, −0.46 eV on Mn3, −0.46 eV on Mn4 and 0.40 eV on Mn1. At saturation the heat on Mn4 is 0.51 eV, with chemical potentials, counted from the elements at 0 K, of −1.14 eV for V and −0.07 eV for Mn, in equilibrium with solid Mn₄C from our own calculations, solid Mn₂C (structure by analogy) and solid V₆C₅ from the Materials Project. That heat depends on how stable solid Mn₄C and solid Mn₂C really are, for which only a predicted structure was used. The higher the heat at saturation, the less dissolves there. The other elements' sites weren't calculated, and may be cheaper. The host lies 94 meV per atom above its competing phases of other formulas, and is taken as level with them for the chemical potentials, which is a convention: setting them by the host and some of those phases could move a heat by many times that much.", "With the V on Mn4, relaxing moves the nearest atoms: 2 C by 0.03 Å inwards; 10 Mn by 0.01 Å outwards on average. The V ends 0.03 Å off the site, and as nearest neighbours has 2 C at 2.20 Å and 10 Mn at 2.40 to 2.67 Å. By the cell's stress and the host's bulk modulus, each atom of V would hardly change the crystal's volume, by 0.1 Å³. The V has a moment of 1.15 μB, against the host's. It changes the crystal's net moment by +1.67 μB.", "On Mn2 the V would change the volume by +0.1 Å³, has a moment of 1.62 μB against the host's, and has 16 Mn at 2.47 to 2.96 Å. On Mn4 it would change the volume by +1.7 Å³, has next to no moment, and has 2 C at 2.16 Å and 6 Mn at 2.42 to 2.59 Å. On Mn3 it would change the volume by +2.3 Å³, has a moment of 0.53 μB along the host's, and has 3 C at 2.04 to 2.12 Å and 1 Mn at 2.45 Å. On Mn4 it would change the volume by +2.4 Å³, has a moment of 0.90 μB along the host's, and has 2 C at 2.14 to 2.18 Å and 6 Mn at 2.39 to 2.62 Å.", "No site between the atoms was calculated. Each cell was relaxed again after the V had been pushed 0.3 Å off its place, so that no symmetry could hold it. That gained no more than 0.02 eV. A lower form may still have been missed. Zero-point motion and the entropy of vibrations are left out.", "The remaining notes are on the crystal's structure and ground state.", "The magnetic order is undecided, since the lowest states are too close to rank with confidence.", "In its magnetic order, a distortion strains the crystal by up to 0.4% and shifts atoms by up to 0.10 Å, which is averaged out in the structure that is given."]}, "run_times": {"this_property": ["Choice of a supercell, 2 runs: 1 s each on 16 vCPUs (Intel Xeon).", "r²SCAN single point, 17 runs (spin-polarised): from 69 s (29 atoms, 8×8×8 k-mesh) to 9.2 min (116 atoms, 3×3×3 k-mesh) on 16 vCPUs (AMD EPYC), summing to 86 min.", "r²SCAN single point, 4 runs (116 atoms, 128 k-points, spin-polarised): 14 to 29 min each on 32 vCPUs (Intel Xeon), summing to 74 min.", "r²SCAN relaxation in a fixed cell, 18 runs (116 atoms, 3×3×3 k-mesh, spin-polarised): from 3.0 min (5 steps) to 30 min (10 steps) on 16 vCPUs (AMD EPYC), summing to 3.9 h.", "Together these used 125 vCPU-hours.", "Its runs, timed or not, include those on the perfect crystal, but not any shared ones behind its elements' energies and its competing phases."]}}